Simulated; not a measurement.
{"formula": "C9H10Cl2CuN2", "space_group": "P-1", "property": "band gap and magnetic moments under pressure", "method": {"name": "r²SCAN+rVV10, from cells of slightly less and more volume with the shape and atoms relaxed, at 0 K", "program": "dft", "known_error": "In our tests of r²SCAN on nine mostly stiff crystals without moments, the gap's dE/d ln V was on average 1.0 eV from the measured one and its dE/dP 7 meV per GPa, though a soft crystal's error per GPa can be many times that, and those tests say nothing of a magnet's slopes."}, "notes": ["Its molecules, chains or layers are only weakly bound to one another, so the modulus, and any slope per GPa, is rough.", "The remaining notes are on the crystal's structure and ground state.", "r²SCAN binds monovalent Cu in halides too weakly against divalent Cu and the metal, by 0.3 to 0.5 eV for each Cu atom in our tests against measurement. So it makes the real CuCl, CuBr and CuI unstable, and halides with less Cu too stable.", "Without a U, the gap in r²SCAN+rVV10 of a compound with moments on an open d shell can be several times too narrow.", "r²SCAN+rVV10 can choose the wrong magnetic order, or give one to a crystal that really has none."], "caution": "Some of these results are doubtful; see the notes after them.", "structure": {"cell": {"a": 8.037, "b": 8.083, "c": 8.806, "alpha": 103.85, "beta": 101.65, "gamma": 101.06}, "sites": [["N", "2i", 0.0594, 0.2812, 0.0497], ["N", "2i", 0.2593, 0.7295, 0.1022], ["H", "2i", 0.0808, 0.7311, 0.4173], ["H", "2i", 0.1489, 0.3211, 0.8522], ["H", "2i", 0.1607, 0.3416, 0.3769], ["H", "2i", 0.1516, 0.0506, 0.2011], ["H", "2i", 0.3358, 0.359, 0.0956], ["H", "2i", 0.3939, 0.7844, 0.5596], ["H", "2i", 0.3948, 0.4206, 0.3912], ["H", "2i", 0.3878, 0.1207, 0.2113], ["H", "2i", 0.3793, 0.1974, 0.6004], ["H", "2i", 0.4803, 0.2388, 0.8969], ["Cu", "2i", 0.1646, 0.7423, 0.8817], ["C", "2i", 0.0391, 0.296, 0.9053], ["C", "2i", 0.137, 0.7214, 0.1876], ["C", "2i", 0.1813, 0.7379, 0.3519], ["C", "2i", 0.2316, 0.2991, 0.142], ["C", "2i", 0.2691, 0.3318, 0.3225], ["C", "2i", 0.2653, 0.1556, 0.218], ["C", "2i", 0.3575, 0.7693, 0.4309], ["C", "2i", 0.4275, 0.756, 0.1772], ["C", "2i", 0.4822, 0.7787, 0.3429], ["Cl", "2i", 0.1595, 0.9384, 0.745], ["Cl", "2i", 0.3123, 0.5743, 0.7546]], "relaxed_in": "r²SCAN+rVV10", "starting_structure": "a measured one from the Crystallography Open Database"}, "values": {"gap_slope_with_pressure_meV_per_GPa": -26.8, "gap_slope_with_log_volume_eV": 0.35, "least_direct_gap_slope_with_log_volume_eV": 0.25, "log_moment_slope_with_log_volume": null, "hydrostatic_bulk_modulus_GPa": 12.9}, "ground_state": {"method": "r²SCAN+rVV10", "program": "dft", "energy_above_hull_meV_per_atom": 282, "band_gap_eV": 1.36, "magnetic_order": "antiferromagnetic"}, "notes_on_the_results": {"notes": ["With 2% less and more volume (steps of 0.02 in ln V), and the shape and atoms relaxed, in the same magnetic order, the pressure changes by +0.28 and −0.24 GPa, which is a bulk modulus of 12.9 GPa. Each 1% of volume changes a by 0.31%, b by 0.43% and c by 0.28%, and the angles too.", "The r²SCAN+rVV10 gap changes by −7 meV when squeezed and by +7 meV when stretched, so dE/d ln V is 0.35 eV and dE/dP is −26.8 meV per GPa.", "The least direct gap changes by −5 meV when squeezed and by +5 meV when stretched, so its dE/d ln V is 0.25 eV and its dE/dP is −19.0 meV per GPa.", "The moments are too weak for a slope, at 0.047 μB per atom. From the squeezed cell to the stretched one, the integral of the spin density's size is 0.047, 0.047 and 0.047 μB per atom.", "A slope of under 1 eV in the volume is within the method's error, so even its sign is unsure.", "The remaining notes are on the crystal's structure and ground state.", "Its volume ends 10% smaller and its cell's b ends 7% shorter than in the measured structure from which it began. The calculation leaves out thermal and zero-point expansion."]}, "run_times": {"this_property": ["r²SCAN+rVV10 relaxation in a fixed cell, 11 runs (48 atoms, 96 k-points, spin-polarised): from 68 s (2 steps) to 6.7 min (8 steps) on 16 vCPUs, summing to 38 min.", "r²SCAN+rVV10 single point with band energies, 3 runs (48 atoms, 96 k-points, bands at 52 k-points, spin-polarised): 58 to 76 s each on 16 vCPUs (AMD EPYC), summing to 3.3 min.", "Together these used 11 vCPU-hours."]}}